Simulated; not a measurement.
{"formula": "InSn4Bi", "space_group": "C2/m", "property": "plasma frequency and Fermi velocity", "method": {"name": "r²SCAN", "program": "The DFT code and BoltzTraP2 26.3.1", "known_error": "In our tests on 28 metals, its plasma frequencies missed the measured ones by 13% in the median and were mostly too high, most of all in the magnets Fe and FeSn, at 1.7 and 2.6 times the measured."}, "notes": ["BoltzTraP2 interpolated the bands from 10455 irreducible k-points. The sums over the Fermi surface are at 300 K, without spin–orbit coupling. The plasma frequency is Drude's, unscreened. All electrons are taken to have one mean free path λ, which isn't calculated. Correlations that make electrons heavier are left out.", "The remaining notes are on the crystal's structure and ground state.", "r²SCAN puts grey tin, the reference for Sn, about 0.1 eV per atom too far below white tin, the metal (against the real difference in Mehl et al., arXiv:2010.07168). So a metal's formation energy can be about 0.1 eV too high for each Sn atom, as our fit to measured intermetallics also finds, with a wide scatter. That changes its energy above the hull only where elemental Sn is a competing phase."], "caution": "The crystal's structure or ground state is in some doubt; see the notes after the results.", "structure": {"cell": {"a": 9.311, "b": 14.98, "c": 5.389, "beta": 112.99}, "sites": [["In", "4i", 0.1013, 0, 0.3111], ["Sn", "4g", 0, 0.202, 0], ["Sn", "4i", 0.3415, 0, 0.0324], ["Sn", "8j", 0.2203, 0.1718, 0.6852], ["Bi", "4h", 0, 0.3664, 0.5]], "relaxed_in": "r²SCAN", "starting_structure": "a calculated one from the Alexandria database"}, "values": {"plasma_frequency_eV": 5.69, "rms_fermi_velocity_1e5_m_per_s": 8.3, "resistivity_times_mean_free_path_1e-16_ohm_m2": 13.6, "lowest_plasma_frequency_eV": 5.47, "highest_plasma_frequency_eV": 6.09, "resistivity_times_mean_free_path_along_best_axis_1e-16_ohm_m2": 11.8, "resistivity_times_mean_free_path_along_worst_axis_1e-16_ohm_m2": 14.8}, "ground_state": {"method": "r²SCAN", "program": "dft", "energy_above_hull_meV_per_atom": 204, "magnetic_order": "none"}, "notes_on_the_results": {"notes": ["The plasma frequency is 6.09 eV at 2° from c, 5.50 along b and 5.47 at 2° from the normal to the bc plane, with a root mean square of 5.69. On their own k-mesh, these sums have 0.52 states per eV and atom at the Fermi level.", "The resistivity times λ is 11.8 × 10⁻¹⁶ Ω m² at 4° from c, 14.5 at 4° from the normal to the bc plane and 14.8 along b, with a harmonic mean of 13.6.", "The remaining notes are on the crystal's structure and ground state.", "Started from a learned potential's guess instead, DFT relaxes the crystal into another form, with space group C2/m and 28.92 Å³ per atom, which is 41 meV per atom lower, and which the energy above the hull doesn't count."]}, "run_times": {"this_property": ["r²SCAN single point with band energies, 17 runs (12 atoms, 160 k-points): from 21 s (bands at 78 k-points) to 1.9 min (bands at 1,839 k-points) on 16 vCPUs (AMD EPYC), summing to 19 min.", "BoltzTraP2, band interpolation and Boltzmann transport, 4 runs (12 atoms, 9 bands): from 5 s (78 irreducible k-points) to 18 s (1,333 irreducible k-points) on 4 vCPUs (AMD EPYC), summing to 41 s.", "BoltzTraP2, band interpolation and Boltzmann transport, 2 runs (12 atoms, 9 bands): 40 s (3,679 irreducible k-points) and 5.6 min (10,455 irreducible k-points) on 32 vCPUs (AMD EPYC).", "Together these used 8.4 vCPU-hours."]}}